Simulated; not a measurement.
{"formula": "La2Ag4Zn3Ga", "space_group": "P-4m2", "property": "orbital make-up of the electronic states", "method": {"name": "r²SCAN, with Löwdin's projections of the states", "program": "our DFT code", "known_error": "In our tests on 61 crystals, our DFT code and VASP agreed within 0.05 eV on a centre and 1 point on a share nine times in ten, but another choice of orbitals often changes a share by 10 to 60% of itself, and typically moves a centre by 0.1 eV, or by 0.3 for an early metal's d and 0.7 for a metal's p."}, "notes": ["Our DFT code projects the states on free atoms' orbitals, made orthogonal by Löwdin's method, and our own script averages over energy, so counts and shares are approximate.", "A shell's centre is the mean energy of the middle 80% of its filled states, over all its element's atoms, and its marks are the means around their 10% and 90% points. Its count includes its share of the bonds, so a formally empty shell has one too.", "In our tests against measurement (in arXiv:1505.05245 and arXiv:2007.11150), r²SCAN put the d states of Zn and Cd 1.6 to 3.2 eV too high.", "Energies are from the Fermi level, and states are counted down to −12 eV, or −17 for La 5d, Zn 3d, Ga 4s and Ga 4p. A shell may have gaps between its marks, so its centre is a mean and needn't be a level. Weight in a distant band can pull a mark far out, and the centre too.", "Densities of states are of both spins, and are converged to about 5%, except beside narrow peaks and in dips. Those at the Fermi level are averaged over about 0.1 eV, so beside a steep edge they take in its tail.", "The rest of the states lies in shells that aren't named, such as most elements' outer s, or in no orbital, as between the atoms. Most metals' empty p shells aren't projected on, so their neighbours' counts and shares take in part of that weight.", "The d shell of La is wide enough to take in part of the neighbours' states, so its weight in the filled states and at the Fermi level can be too high.", "The f shell of La is empty in the free atom, so its count is mixed in from other states, and its weight in the filled states and at the Fermi level depends much on the projection."], "structure": {"cell": {"a": 4.43, "c": 10.726}, "sites": [["La", "2g", 0, 0.5, 0.2593], ["Ag", "1a", 0, 0, 0], ["Ag", "1b", 0.5, 0.5, 0], ["Ag", "2g", 0, 0.5, 0.6302], ["Zn", "1c", 0.5, 0.5, 0.5], ["Zn", "2g", 0, 0.5, 0.868], ["Ga", "1d", 0, 0, 0.5]], "relaxed_in": "r²SCAN", "starting_structure": "a calculated one from the Alexandria database"}, "values": {"filled_shells": {"La 5d": {"electrons_per_atom": 2.3, "centre_eV": -2.0, "lower_mark_eV": -6.0, "upper_mark_eV": -0.2}, "La 4f": {"electrons_per_atom": 0.2, "centre_eV": -1.49, "lower_mark_eV": -5.5, "upper_mark_eV": -0.1}, "Ag 4d": {"electrons_per_atom": 9.8, "centre_eV": -5.19, "lower_mark_eV": -6.3, "upper_mark_eV": -4.3}, "Zn 3d": {"electrons_per_atom": 10.0, "centre_eV": -7.43, "lower_mark_eV": -7.6, "upper_mark_eV": -6.8}, "Ga 4s": {"electrons_per_atom": 1.4, "centre_eV": -6.27, "lower_mark_eV": -8.3, "upper_mark_eV": -2.0}, "Ga 4p": {"electrons_per_atom": 2.7, "centre_eV": -2.38, "lower_mark_eV": -6.0, "upper_mark_eV": -0.3}}, "states_at_the_fermi_level_per_eV_per_atom": 0.68, "mean_states_per_eV_per_atom_in_ranges_from_the_fermi_level": {"−1.5 to 0 eV": 0.48, "−0.3 to 0 eV": 0.64, "0 to 0.3 eV": 0.66, "0 to 1.5 eV": 0.55}, "shares_at_the_fermi_level_percent": {"La 5d": 44, "Ga 4p": 11, "La 4f": 4, "Ag 4d": 3, "the rest": 37}, "states_at_the_fermi_level_per_eV_per_atom_of_its_element": {"La 5d": 1.49, "La 4f": 0.12, "Ag 4d": 0.054, "Zn 3d": 0.01, "Ga 4s": 0.034, "Ga 4p": 0.78}}, "ground_state": {"method": "r²SCAN", "program": "our DFT code", "energy_above_hull_meV_per_atom": 77, "magnetic_order": "none"}, "notes_on_the_results": {"notes": ["Within 1.5 eV of the Fermi level the density of states, per eV and atom and averaged over about 0.1 eV, is highest (0.75) at +0.35 eV. Within 1.5 eV of the Fermi level it is lowest (0.31) at −1.45 eV."]}, "run_times": {"this_property": ["Our DFT code, r²SCAN single point with density of states (10 atoms, 256 k-points, 1,350-point k-mesh for the density of states): 41 s on 16 vCPUs (Intel Xeon)."]}}